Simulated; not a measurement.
{"material": "amorphous Nb₂Si₂O₉ on Ge", "family": "amorphous insulators on silicon, germanium and other cubic channels", "design": {"channel": "Ge", "host": "Nb", "guest": "Si", "share": 0.5, "nitrogen": 0}, "what": "one cell of amorphous Nb₂Si₂O₉", "formula": "Nb16O72Si16", "method": "Quenched from the melt with the learned potential PET-MAD, which also gave the vibrations, and relaxed with its cell in r²SCAN (our DFT code). The gap with vibrations is from one snapshot, so its difference from the gap at rest is noisy. A gap is at Γ. It passes over one filled level for every 20 anions, and up to as many empty ones that are spread over fewer than ten atoms. The number of empty levels that are passed over is 0 in r²SCAN, 0 in HSE06, and in dielectric-dependent PBE0 0 at rest and 2 in the snapshot. So those four gaps may not all end on the same level. With no empty level passed over in each, and the same filled ones, the gaps would be 3.77, 4.84, 6.47 and 5.85 eV. Our DFT code is version 0.2.0, and VASP is version 6.6.1, in our patched build r10. PET-MAD gives forces in two ways, as the gradient of its energy and by a quicker direct prediction, which needn't agree with it. This cell was quenched with the gradient, and the glasses in the method's own check against measurements with the direct forces. The optical permittivity is from r²SCAN in VASP.", "check_against_measurements": {"summary": "This method failed its check, against internal photoemission from one group on 12 channels and photoemission from seven groups on silicon. Between channels, a change in the insulator's conduction edge over the channel's valence edge was 0.68 eV off (root mean square), where 0.5 was allowed and predicting no change gives 0.70. A change of insulator was 0.69 eV off for electrons, against 0.64, and 0.87 for holes, against 0.92. Without silica, both were about twice as far off as predicting no change. Against internal photoemission, the conduction edges of insulators other than silica lay 0.5 eV too low on silicon, on average, and 0.5 eV too high on germanium. Barriers for holes were 0.7 eV too high on average, and Al₂O₃'s and HfO₂'s on silicon 0.9 to 2.3 eV too high. Nine of the alloy channels weren't compared, SiGe among them. The channel's gap, which the barrier for electrons subtracts, is unchecked, as are the density, the permittivity and the bonds.", "properties": {}}, "caveats": ["By our own rule, a cell is partly crystallised if its cations' strongest Bragg peak is over half a perfect crystal's. Glassy ones have 0.15 to 0.4 of it, and some lie between.", "The hybrid's gaps of these glasses can miss those of real films by about 2 eV either way. Silica's is 9.9 eV against a measured 8.9 (Afanas'ev and Stesmans, 2000)."], "quench_ps": 13.8, "partly_crystallised": false, "density_g_cm3": 2.964, "optical_permittivity_zz": 2.932, "gap_ev": {"r2scan": 3.775, "hse06": 4.838, "dielectric_dependent_pbe0": 6.471, "dielectric_dependent_pbe0_with_vibrations": 6.08}, "cations": {"Nb": {"anions_around": 5.062, "median_bond_angstrom": 1.923}, "Si": {"anions_around": 4.0, "median_bond_angstrom": 1.619}}, "largest_force_left_ev_angstrom": 0.047, "structure_from_learned_potential": {"lattice_angstrom": [[12.068, 0.0, 0.0], [0.0, 12.068, 0.0], [0.0, 0.0, 12.068]], "sites_fractional": [["O", 0.1166, 0.9503, 0.3292], ["Nb", 0.3705, 0.2248, 0.2453], ["Si", 0.509, 0.8471, 0.5373], ["O", 0.8931, 0.8949, 0.7135], ["Nb", 0.5757, 0.9896, 0.8881], ["O", 0.3932, 0.332, 0.7622], ["O", 0.8613, 0.3189, 0.1958], ["Nb", 0.8119, 0.9201, 0.2356], ["O", 0.0812, 0.1322, 0.763], ["O", 0.7885, 0.4706, 0.8096], ["Si", 0.2641, 0.0835, 0.0235], ["O", 0.3557, 0.554, 0.3811], ["O", 0.9167, 0.8654, 0.9235], ["O", 0.8174, 0.0738, 0.2222], ["O", 0.8774, 0.828, 0.1299], ["Si", 0.0388, 0.6129, 0.8144], ["O", 0.3765, 0.36, 0.3236], ["O", 0.0023, 0.4849, 0.8233], ["Si", 0.7997, 0.1888, 0.5647], ["O", 0.5162, 0.1809, 0.2236], ["O", 0.0559, 0.7103, 0.3308], ["Nb", 0.5327, 0.1658, 0.0568], ["O", 0.0336, 0.6721, 0.9371], ["O", 0.8844, 0.3956, 0.9871], ["O", 0.7912, 0.6709, 0.9173], ["O", 0.2973, 0.1074, 0.3286], ["O", 0.4767, 0.444, 0.9326], ["O", 0.7752, 0.32, 0.5863], ["O", 0.9597, 0.6825, 0.733], ["O", 0.1421, 0.4384, 0.423], ["Si", 0.8959, 0.7731, 0.6571], ["Si", 0.2694, 0.836, 0.5998], ["Si", 0.5701, 0.4302, 0.0268], ["O", 0.9032, 0.5947, 0.1005], ["O", 0.6351, 0.6196, 0.7777], ["O", 0.3128, 0.1344, 0.7], ["O", 0.8962, 0.8914, 0.3555], ["Si", 0.6555, 0.6652, 0.6516], ["O", 0.7285, 0.4117, 0.3779], ["Nb", 0.5711, 0.7431, 0.2878], ["O", 0.5017, 0.1608, 0.572], ["O", 0.9279, 0.4982, 0.4873], ["O", 0.3868, 0.8921, 0.5691], ["O", 0.7058, 0.1149, 0.6237], ["O", 0.803, 0.1629, 0.4327], ["Si", 0.2733, 0.6025, 0.7025], ["Nb", 0.9436, 0.4458, 0.1282], ["O", 0.9141, 0.1567, 0.6281], ["O", 0.6111, 0.3021, 0.0306], ["Si", 0.8534, 0.9426, 0.8332], ["Nb", 0.1601, 0.0762, 0.2568], ["O", 0.1848, 0.8189, 0.4997], ["Si", 0.8987, 0.4055, 0.8554], ["Si", 0.5837, 0.0616, 0.6155], ["O", 0.5307, 0.4653, 0.1509], ["Nb", 0.2941, 0.4404, 0.4711], ["O", 0.9891, 0.481, 0.2754], ["O", 0.1751, 0.0261, 0.1097], ["Si", 0.9491, 0.1629, 0.7575], ["O", 0.2835, 0.4923, 0.1478], ["O", 0.5556, 0.7475, 0.6149], ["O", 0.209, 0.24, 0.1936], ["O", 0.0852, 0.4045, 0.0812], ["O", 0.8888, 0.0726, 0.8355], ["Si", 0.3765, 0.4343, 0.8476], ["Nb", 0.4033, 0.5156, 0.2309], ["O", 0.665, 0.8653, 0.2387], ["O", 0.7691, 0.7347, 0.6445], ["Nb", 0.396, 0.2682, 0.6175], ["O", 0.2529, 0.5223, 0.5968], ["O", 0.3827, 0.305, 0.0991], ["Si", 0.7154, 0.5664, 0.8709], ["Nb", 0.0468, 0.8228, 0.4148], ["O", 0.2716, 0.2816, 0.5283], ["Nb", 0.2141, 0.0518, 0.768], ["Nb", 0.2311, 0.3423, 0.0574], ["Nb", 0.7736, 0.4552, 0.5049], ["O", 0.4975, 0.879, 0.9285], ["O", 0.4378, 0.3995, 0.5481], ["O", 0.6305, 0.0521, 0.0415], ["O", 0.499, 0.8007, 0.4116], ["Nb", 0.904, 0.7277, 0.0049], ["O", 0.5431, 0.0149, 0.7326], ["O", 0.5881, 0.9556, 0.5321], ["Si", 0.0101, 0.4349, 0.3991], ["O", 0.7232, 0.9331, 0.8567], ["O", 0.4549, 0.6658, 0.2101], ["O", 0.485, 0.1305, 0.9143], ["O", 0.2157, 0.2028, 0.9798], ["Nb", 0.8833, 0.2089, 0.3019], ["O", 0.662, 0.6452, 0.3346], ["O", 0.9579, 0.7817, 0.5405], ["O", 0.2652, 0.4142, 0.9215], ["O", 0.02, 0.1433, 0.2725], ["O", 0.3757, 0.0939, 0.0967], ["O", 0.3063, 0.7229, 0.6593], ["O", 0.2631, 0.0097, 0.9106], ["O", 0.1637, 0.6158, 0.7748], ["O", 0.207, 0.9189, 0.6892], ["O", 0.672, 0.5591, 0.5703], ["O", 0.9212, 0.2857, 0.8014], ["O", 0.963, 0.308, 0.3993], ["O", 0.3686, 0.5488, 0.7786], ["O", 0.6632, 0.5173, 0.9836]]}, "structure_after_r2scan": {"lattice_angstrom": [[11.889, 0.184, -0.226], [0.184, 11.707, 0.387], [-0.226, 0.387, 12.451]], "sites_fractional": [["O", 0.1182, 0.9315, 0.3236], ["Nb", 0.404, 0.1824, 0.2424], ["Si", 0.5006, 0.8679, 0.5346], ["O", 0.8832, 0.8997, 0.6986], ["Nb", 0.5731, 0.9866, 0.8755], ["O", 0.3924, 0.322, 0.7754], ["O", 0.8657, 0.3168, 0.1926], ["Nb", 0.8104, 0.9155, 0.2215], ["O", 0.0717, 0.1358, 0.7558], ["O", 0.8042, 0.4908, 0.8188], ["Si", 0.2669, 0.0739, 0.0271], ["O", 0.3307, 0.5071, 0.3763], ["O", 0.9226, 0.8781, 0.9077], ["O", 0.825, 0.0724, 0.2182], ["O", 0.8787, 0.8326, 0.1156], ["Si", 0.0517, 0.6218, 0.8246], ["O", 0.4344, 0.3105, 0.3169], ["O", 0.0239, 0.4877, 0.8358], ["Si", 0.7908, 0.2046, 0.5401], ["O", 0.5457, 0.1242, 0.2142], ["O", 0.0678, 0.6858, 0.3595], ["Nb", 0.5454, 0.1461, 0.0513], ["O", 0.0405, 0.6791, 0.9401], ["O", 0.907, 0.3803, 0.9862], ["O", 0.7854, 0.689, 0.9168], ["O", 0.3204, 0.0641, 0.3234], ["O", 0.4953, 0.43, 0.9308], ["O", 0.7413, 0.3362, 0.5278], ["O", 0.9663, 0.6882, 0.7378], ["O", 0.0938, 0.4623, 0.4523], ["Si", 0.8925, 0.7729, 0.6534], ["Si", 0.2681, 0.8476, 0.6065], ["Si", 0.588, 0.4171, 0.0283], ["O", 0.9067, 0.5912, 0.0842], ["O", 0.6288, 0.6267, 0.7845], ["O", 0.3056, 0.1375, 0.7042], ["O", 0.8963, 0.8706, 0.3379], ["Si", 0.6468, 0.6691, 0.6594], ["O", 0.5966, 0.4577, 0.3717], ["Nb", 0.5793, 0.7431, 0.3171], ["O", 0.4933, 0.1883, 0.567], ["O", 0.8611, 0.5111, 0.4362], ["O", 0.376, 0.9137, 0.5624], ["O", 0.7048, 0.1292, 0.61], ["O", 0.8038, 0.1534, 0.4224], ["Si", 0.2774, 0.6156, 0.712], ["Nb", 0.9559, 0.4405, 0.1225], ["O", 0.9072, 0.1929, 0.6137], ["O", 0.6317, 0.2833, 0.0368], ["Si", 0.8471, 0.948, 0.8122], ["Nb", 0.1748, 0.0606, 0.2571], ["O", 0.1798, 0.8189, 0.514], ["Si", 0.9143, 0.4118, 0.8595], ["Si", 0.5797, 0.0818, 0.6088], ["O", 0.5497, 0.452, 0.146], ["Nb", 0.2504, 0.4595, 0.493], ["O", 0.9852, 0.4825, 0.2656], ["O", 0.1778, 0.0188, 0.114], ["Si", 0.9395, 0.1792, 0.741], ["O", 0.3253, 0.4602, 0.1648], ["O", 0.5524, 0.7654, 0.6165], ["O", 0.2366, 0.2234, 0.2], ["O", 0.1065, 0.4057, 0.0947], ["O", 0.8695, 0.084, 0.8068], ["Si", 0.3857, 0.4266, 0.8546], ["Nb", 0.4454, 0.4731, 0.2592], ["O", 0.6648, 0.8531, 0.2367], ["O", 0.7684, 0.7227, 0.644], ["Nb", 0.3844, 0.2812, 0.6296], ["O", 0.228, 0.5558, 0.6069], ["O", 0.412, 0.2738, 0.0992], ["Si", 0.7194, 0.5762, 0.8769], ["Nb", 0.0464, 0.8102, 0.4198], ["O", 0.2475, 0.2997, 0.5428], ["Nb", 0.2078, 0.0523, 0.772], ["Nb", 0.2547, 0.3402, 0.0711], ["Nb", 0.7045, 0.4878, 0.4694], ["O", 0.4886, 0.874, 0.902], ["O", 0.4087, 0.424, 0.5718], ["O", 0.6413, 0.0237, 0.0271], ["O", 0.4935, 0.8196, 0.4145], ["Nb", 0.9073, 0.7387, 0.9962], ["O", 0.5417, 0.0357, 0.7244], ["O", 0.5777, 0.9788, 0.5274], ["Si", 0.9724, 0.4472, 0.3918], ["O", 0.7187, 0.9255, 0.8375], ["O", 0.4869, 0.6394, 0.2553], ["O", 0.4872, 0.13, 0.9126], ["O", 0.2244, 0.2049, 0.9921], ["Nb", 0.8934, 0.2018, 0.3007], ["O", 0.6832, 0.661, 0.3953], ["O", 0.9506, 0.7805, 0.5396], ["O", 0.2813, 0.4171, 0.9353], ["O", 0.0399, 0.147, 0.2863], ["O", 0.3877, 0.0638, 0.0919], ["O", 0.324, 0.7368, 0.6724], ["O", 0.2532, 0.0078, 0.9157], ["O", 0.1785, 0.6368, 0.7925], ["O", 0.2014, 0.9238, 0.692], ["O", 0.6425, 0.5563, 0.5887], ["O", 0.9219, 0.3003, 0.7916], ["O", 0.9457, 0.3115, 0.3979], ["O", 0.376, 0.5421, 0.7771], ["O", 0.678, 0.5108, 0.9857]]}, "run_times": ["r²SCAN and HSE06 on the channel's crystal in our DFT code (8 atoms): 44 s on 16 vCPUs (Intel Xeon).", "melt and quench of the insulator on the channel with PET-MAD, 10 runs (234 atoms): 510 to 1,268 s each on 16 vCPUs (AMD EPYC, Intel Xeon).", "r²SCAN relaxation of the stack in our DFT code, 10 runs (234 atoms): 346 to 1,072 s each on 16 vCPUs (AMD EPYC, Intel Xeon).", "melt, quench and vibrations of the glass with PET-MAD, on its energy's gradient, 6 runs (104 atoms): 1,958 to 2,135 s each on 4 vCPUs (Intel Xeon).", "r²SCAN relaxation of the glass in our DFT code, 6 runs (104 atoms): 126 to 1,464 s each on 16 vCPUs (AMD EPYC, Intel Xeon).", "levels of the glass in our DFT code, once with HSE06 and twice with dielectric-dependent PBE0, 6 runs (104 atoms): 241 to 674 s each on 16 vCPUs (AMD EPYC, Intel Xeon)."]}